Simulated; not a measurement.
{"formula": "Ti13S24", "space_group": "P-1", "property": "surface energy and work function", "of": {"face": "(1 1 0)", "terminations": ["12 S, with 12 Ti at 1.42 Å beneath it as cut", "Ti, with 12 S at 1.50 Å beneath it as cut"]}, "method": {"name": "r²SCAN on a slab", "program": "dft", "known_error": "In our r²SCAN tests, work functions were 0.2 eV too low on average and up to 0.7 (37 faces of 16 crystals), and five elements' mean surface energies within 21% of measurement; compounds' are untested."}, "notes": ["The surface stress is rough: in our test on one face of a metal, it went from 0.8 to 1.9 N/m with the mesh and the thickness.", "The cut breaks 2.5 Ti–S (2.45 to 2.46 Å) and 0.8 Ti–Ti (2.94 Å) bonds per nm², for the two new faces together.", "The slab's two sides differ, so its energy and stress are their means, and any pair of numbers is in the order of the terminations.", "The slab is bare and stoichiometric. A learned potential (PET-OMat) chose its cut and starting positions, from which r²SCAN relaxed it, with its middle held. A reconstruction may have been missed, and no other thickness was tried."], "caution": "Some of these results are doubtful; see the notes after them.", "values": {"mean_surface_energy_J_per_m2": 0.23, "work_function_eV": [5.71, 4.56], "mean_tensile_surface_stress_averaged_over_directions_N_per_m": -0.1, "outer_atoms_move_out_from_slab_middle_A": [{"S": -0.01}, {"Ti": -0.41}]}, "structure": {"cell": {"a": 9.003, "b": 9.011, "c": 10.272, "alpha": 67.66, "beta": 67.59, "gamma": 82.44}, "sites": [["Ti", "1a", 0, 0, 0], ["Ti", "1c", 0, 0.5, 0], ["Ti", "1d", 0.5, 0, 0], ["Ti", "2i", 0.0046, 0.5016, 0.6599], ["Ti", "2i", 0.2456, 0.2594, 0.1679], ["Ti", "2i", 0.2492, 0.2555, 0.4963], ["Ti", "2i", 0.253, 0.2503, 0.8319], ["Ti", "2i", 0.4898, 0.0057, 0.333], ["S", "2i", 0.0383, 0.701, 0.7533], ["S", "2i", 0.039, 0.7043, 0.4187], ["S", "2i", 0.0421, 0.7084, 0.0834], ["S", "2i", 0.2079, 0.0415, 0.0841], ["S", "2i", 0.2083, 0.0414, 0.7502], ["S", "2i", 0.21, 0.0488, 0.4133], ["S", "2i", 0.2861, 0.4566, 0.2533], ["S", "2i", 0.287, 0.4542, 0.9191], ["S", "2i", 0.2888, 0.454, 0.5858], ["S", "2i", 0.4632, 0.7971, 0.2468], ["S", "2i", 0.4668, 0.7967, 0.9134], ["S", "2i", 0.4675, 0.7983, 0.5767]], "relaxed_in": "r²SCAN", "starting_structure": "a calculated one from the Materials Project", "slab": {"atoms": 74, "thickness_A": 11.7, "surface_cell": {"a": 10.27, "b": 11.87, "gamma": 90.0}}}, "ground_state": {"method": "r²SCAN", "program": "dft", "energy_above_hull_meV_per_atom": 0, "magnetic_order": "none"}, "notes_on_the_results": {"notes": ["The atoms of so soft a crystal can stay where the learned potential left them, with forces under the limit, so the outer atoms' moves are unsure."]}, "run_times": {"this_property": ["The learned potential PET-OMat, first guess at the structure, which DFT may not use (37 atoms): 9 s on 4 vCPUs (Intel Xeon).", "The learned potential PET-OMat, screening and relaxations of candidate slabs, 5 runs: from 9 s (at most 112 atoms) to 4.4 min (at most 112 atoms, 12 faces) on 16 vCPUs (AMD EPYC), summing to 10 min.", "r²SCAN relaxation in a fixed cell (74 atoms, 16 k-points, cell with vacuum, 5 steps): 7 s on one H100 GPU.", "r²SCAN single point, 2 runs: 2.0 min (37 atoms, 360 k-points) and 3.8 min (74 atoms, 30 k-points, cell with vacuum) on 16 vCPUs.", "r²SCAN relaxation in a fixed cell, 2 runs (148 atoms, 8 k-points, cell with vacuum): 7.7 min (7 steps) and 11 min (8 steps) on 16 vCPUs (AMD EPYC).", "r²SCAN relaxation in a fixed cell (74 atoms, 16 k-points, cell with vacuum, 6 steps): 6 s on one H100 GPU.", "r²SCAN single point, 4 runs: from 2.5 min (37 atoms, 285 k-points) to 7.0 min (148 atoms, 15 k-points, cell with vacuum) on 16 vCPUs, summing to 19 min.", "r²SCAN single point (74 atoms, 36 k-points, cell with vacuum): 6 s on one H100 GPU.", "Together these used 14 vCPU-hours and 19 s of an H100.", "These runs were for 4 cuts of its faces together."]}}